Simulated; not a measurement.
{"formula": "LiB2PO6", "space_group": "C2/c", "property": "spin–orbit splittings at the band edges", "method": {"name": "r²SCAN with spin–orbit coupling", "program": "dft", "known_error": "In our tests on 11 semiconductors with no atom heavier than tellurium, r²SCAN's split-off energies were typically 5% under the measured ones (in Carrier and Wei, arXiv:cond-mat/0403409), while its gaps are usually too narrow, and its spin splittings have had only one test against measurement (Sakano et al., arXiv:1205.3005)."}, "notes": ["The bands, and so the gap, were made self-consistent with spin–orbit coupling, with no atom moved.", "The crystal has an inversion, which with time reversal keeps every level twofold, so no band's spins are split.", "Coordinates of k are in the reciprocal axes of the conventional cell.", "The remaining notes are on the crystal's structure and ground state.", "The gap in r²SCAN is typically 20 to 30% too narrow, by our tests."], "values": {"r²SCAN_gap_without_the_coupling_eV": 7.65, "r²SCAN_gap_with_the_coupling_eV": 7.65, "valence_top_at": "zone-boundary point k = (0, 1, 0)", "conduction_bottom_at": "Γ", "valence_spin_splitting_meV": 0, "valence_spin_splitting_coefficient_α_eV_Å": 0, "conduction_spin_splitting_meV": 0, "conduction_spin_splitting_coefficient_α_eV_Å": 0}, "structure": {"cell": {"a": 8.942, "b": 9.646, "c": 4.51, "beta": 115.42}, "sites": [["Li", "4e", 0, 0.0992, 0.25], ["B", "8f", 0.2259, 0.0725, 0.8439], ["P", "4e", 0, 0.7099, 0.25], ["O", "8f", 0.1029, 0.3792, 0.0497], ["O", "8f", 0.115, 0.1994, 0.6562], ["O", "8f", 0.1813, 0.037, 0.1051]], "relaxed_in": "r²SCAN", "starting_structure": "a calculated one from the Alexandria database"}, "ground_state": {"method": "r²SCAN", "program": "dft", "energy_above_hull_meV_per_atom": 45, "magnetic_order": "none"}, "notes_on_the_results": {"notes": ["Without the coupling, neither edge is a threefold level that lies clear of the other bands, so no split-off energy is given."]}, "run_times": {"this_property": ["r²SCAN+SOC single point with band energies (20 atoms, 60 k-points, with a search for the band edges over many further k-points): 14 s on 16 vCPUs (Intel Xeon)."]}}